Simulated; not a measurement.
{"formula": "NbIrZn", "space_group": "P-62m", "property": "plasma frequency and Fermi velocity", "method": {"name": "r²SCAN", "program": "The DFT code and BoltzTraP2 26.3.1", "known_error": "In our tests on 28 metals, its plasma frequencies missed the measured ones by 13% in the median and were mostly too high, most of all in the magnets Fe and FeSn, at 1.7 and 2.6 times the measured."}, "notes": ["BoltzTraP2 interpolated the bands from 144 irreducible k-points. The sums over the Fermi surface are at 300 K, without spin–orbit coupling. The plasma frequency is Drude's, unscreened. All electrons are taken to have one mean free path λ, which isn't calculated. Correlations that make electrons heavier are left out."], "structure": {"cell": {"a": 7.402, "c": 2.889}, "sites": [["Nb", "3f", 0.3674, 0, 0], ["Ir", "1a", 0, 0, 0], ["Ir", "2d", "1/3", "2/3", 0.5], ["Zn", "3g", 0.7054, 0, 0.5]], "relaxed_in": "r²SCAN", "starting_structure": "a calculated one from the Alexandria database"}, "values": {"plasma_frequency_eV": 3.68, "rms_fermi_velocity_1e5_m_per_s": 3.21, "resistivity_times_mean_free_path_1e-16_ohm_m2": 13.0, "lowest_plasma_frequency_eV": 3.18, "highest_plasma_frequency_eV": 4.51, "resistivity_times_mean_free_path_along_best_axis_1e-16_ohm_m2": 8.41, "resistivity_times_mean_free_path_along_worst_axis_1e-16_ohm_m2": 17.8}, "ground_state": {"method": "r²SCAN", "program": "dft", "energy_above_hull_meV_per_atom": 0, "magnetic_order": "none"}, "notes_on_the_results": {"notes": ["The plasma frequency is 3.18 eV in the ab plane and 4.51 along c, with a root mean square of 3.68. On their own k-mesh, these sums have 0.77 states per eV and atom at the Fermi level.", "The resistivity times λ is 17.8 × 10⁻¹⁶ Ω m² in the ab plane and 8.41 along c, with a harmonic mean of 13.0."]}, "run_times": {"this_property": ["r²SCAN single point with band energies, 2 runs (9 atoms, 378 k-points): 22 s (bands at 72 k-points) and 32 s (bands at 144 k-points) on 4 vCPUs (AMD EPYC).", "r²SCAN single point with band energies (9 atoms, 378 k-points, bands at 320 k-points): 18 s on 16 vCPUs (AMD EPYC).", "BoltzTraP2, band interpolation and Boltzmann transport, 2 runs (9 atoms, 8 bands): 5 s (72 irreducible k-points) and 5 s (144 irreducible k-points) on 4 vCPUs (Intel Xeon).", "Together these used 9.1 vCPU-minutes."]}}